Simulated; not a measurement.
{"formula": "Ir2CuZn", "space_group": "C2/m", "property": "plasma frequency and Fermi velocity", "method": {"name": "r²SCAN", "program": "The DFT code and BoltzTraP2 26.3.1", "known_error": "In our tests on 28 metals, its plasma frequencies missed the measured ones by 13% in the median and were mostly too high, most of all in the magnets Fe and FeSn, at 1.7 and 2.6 times the measured."}, "notes": ["BoltzTraP2 interpolated the bands from 8971 irreducible k-points. The sums over the Fermi surface are at 300 K, without spin–orbit coupling. The plasma frequency is Drude's, unscreened. All electrons are taken to have one mean free path λ, which isn't calculated. Correlations that make electrons heavier are left out."], "caution": "The crystal's structure or ground state is in some doubt; see the notes after the results.", "values": {"plasma_frequency_eV": 5.42, "rms_fermi_velocity_1e5_m_per_s": 4.16, "resistivity_times_mean_free_path_1e-16_ohm_m2": 8.61, "lowest_plasma_frequency_eV": 3.58, "highest_plasma_frequency_eV": 6.31, "resistivity_times_mean_free_path_along_best_axis_1e-16_ohm_m2": 7.27, "resistivity_times_mean_free_path_along_worst_axis_1e-16_ohm_m2": 12.1}, "structure": {"cell": {"a": 8.576, "b": 2.723, "c": 4.7, "beta": 100.86}, "sites": [["Ir", "4i", 0.2489, 0, 0.7519], ["Cu", "2a", 0, 0, 0], ["Zn", "2d", 0, 0.5, 0.5]], "relaxed_in": "r²SCAN", "starting_structure": "a calculated one from the Alexandria database"}, "ground_state": {"method": "r²SCAN", "program": "dft", "energy_above_hull_meV_per_atom": 56, "magnetic_order": "none"}, "notes_on_the_results": {"notes": ["The plasma frequency is 6.31 eV along b, 5.95 along c and 3.58 normal to the bc plane, with a root mean square of 5.42. On their own k-mesh, these sums have 0.87 states per eV and atom at the Fermi level.", "The resistivity times λ is 7.27 × 10⁻¹⁶ Ω m² along b, 7.79 at 5° from the normal to the ab plane and 12.1 at 5° from a, with a harmonic mean of 8.61.", "The remaining notes are on the crystal's structure and ground state.", "Spin–orbit coupling takes the ground state's density of states at the Fermi level from 0.86 to 0.61 per eV per atom. So large a change may come from a sharp peak, and is then unreliable."]}, "run_times": {"this_property": ["r²SCAN single point with band energies, 4 runs (4 atoms, 784 k-points): from 12 s (bands at 409 k-points) to 17 s (bands at 320 k-points) on 4 vCPUs (AMD EPYC), summing to 59 s.", "r²SCAN single point with band energies, 8 runs (4 atoms, 784 k-points): from 8 s (bands at 1,031 k-points) to 17 s (bands at 1,794 k-points) on 16 vCPUs (AMD EPYC), summing to 1.7 min.", "BoltzTraP2, band interpolation and Boltzmann transport, 3 runs (4 atoms, 7 bands): from 13 s (409 irreducible k-points) to 69 s (3,007 irreducible k-points) on 4 vCPUs (AMD EPYC), summing to 97 s.", "BoltzTraP2, band interpolation and Boltzmann transport (4 atoms, 7 bands, 8,971 irreducible k-points): 4.0 min on 32 vCPUs (AMD EPYC).", "Together these used 2.7 vCPU-hours."]}}